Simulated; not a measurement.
{"formula": "Zr2PdZn3", "space_group": "Fmmm", "property": "plasma frequency and Fermi velocity", "method": {"name": "r²SCAN", "program": "The DFT code and BoltzTraP2 26.3.1", "known_error": "In our tests on 28 metals, its plasma frequencies missed the measured ones by 13% in the median and were mostly too high, most of all in the magnets Fe and FeSn, at 1.7 and 2.6 times the measured."}, "notes": ["BoltzTraP2 interpolated the bands from 3449 irreducible k-points. The sums over the Fermi surface are at 300 K, without spin–orbit coupling. The plasma frequency is Drude's, unscreened. All electrons are taken to have one mean free path λ, which isn't calculated. Correlations that make electrons heavier are left out."], "structure": {"cell": {"a": 5.762, "b": 8.966, "c": 15.502}, "sites": [["Zr", "8f", 0.25, 0.25, 0.25], ["Zr", "8g", 0.2454, 0, 0], ["Pd", "8i", 0, 0, 0.1666], ["Zn", "8i", 0, 0, 0.3353], ["Zn", "16m", 0, 0.2474, 0.4178]], "relaxed_in": "r²SCAN", "starting_structure": "a calculated one from the Alexandria database"}, "values": {"plasma_frequency_eV": 4.25, "rms_fermi_velocity_1e5_m_per_s": 4.76, "resistivity_times_mean_free_path_1e-16_ohm_m2": 13.4, "lowest_plasma_frequency_eV": 2.48, "highest_plasma_frequency_eV": 6.42, "resistivity_times_mean_free_path_along_best_axis_1e-16_ohm_m2": 6.15, "resistivity_times_mean_free_path_along_worst_axis_1e-16_ohm_m2": 34.7}, "ground_state": {"method": "r²SCAN", "program": "dft", "energy_above_hull_meV_per_atom": 44, "magnetic_order": "none"}, "notes_on_the_results": {"notes": ["The plasma frequency is 6.42 eV along a, 2.63 along b and 2.48 along c, with a root mean square of 4.25. On their own k-mesh, these sums have 0.51 states per eV and atom at the Fermi level.", "The resistivity times λ is 6.15 × 10⁻¹⁶ Ω m² along a, 31.4 along b and 34.7 along c, with a harmonic mean of 13.4."]}, "run_times": {"this_property": ["r²SCAN single point with band energies, 11 runs (12 atoms, 240 k-points): from 9 s (bands at 77 k-points) to 42 s (bands at 1,149 k-points) on 16 vCPUs (AMD EPYC), summing to 4.9 min.", "BoltzTraP2, band interpolation and Boltzmann transport, 4 runs (12 atoms, 8 bands): from 4 s (77 irreducible k-points) to 9 s (1,240 irreducible k-points) on 4 vCPUs (Intel Xeon), summing to 22 s.", "BoltzTraP2, band interpolation and Boltzmann transport (12 atoms, 8 bands, 3,449 irreducible k-points): 40 s on 32 vCPUs (AMD EPYC).", "Together these used 1.7 vCPU-hours."]}}